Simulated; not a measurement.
{"formula": "NiPdNbTe3", "space_group": "P2_1/m", "property": "one free layer's structure and bands, and the energy to peel it off the crystal", "method": {"name": "r²SCAN+rVV10", "program": "dft", "known_error": "In our tests its exfoliation energies lay within the wide scatter of measurements for three crystals and 35% under the one measurement for a fourth, and of gapless layers only graphene has been compared, whose work function it put 0.3 eV too low."}, "notes": ["The layer's values leave out spin–orbit coupling.", "The shortest contact between the crystal's layers is Te–Te.", "The layer was relaxed with about 14 Å of vacuum between its images, keeping its symmetry, and wasn't tested for distortions or unstable vibrations. Its cell is converged to about 0.3% by its stress, with any steps made between relaxations in fixed cells.", "The space group and the ground state are the bulk crystal's, as are the sizes of the errors in the later notes, though their warnings about the method hold for the layer too."], "structure": {"free_layer": {"layer_group_in_its_standard_setting": "p2_1/m11", "cell": {"a": 3.723, "b": 11.042, "gamma": 90.0}, "columns": ["element", "x", "y", "height_Å"], "atoms": [["Ni", 0.75, 0.9676, -0.728], ["Ni", 0.25, 0.0324, 0.728], ["Pd", 0.75, 0.5969, -0.079], ["Pd", 0.25, 0.4031, 0.079], ["Nb", 0.75, 0.1982, -0.094], ["Nb", 0.25, 0.8018, 0.094], ["Te", 0.75, 0.7663, -1.975], ["Te", 0.25, 0.0787, -1.904], ["Te", 0.75, 0.3944, -1.782], ["Te", 0.25, 0.6056, 1.782], ["Te", 0.75, 0.9213, 1.904], ["Te", 0.25, 0.2337, 1.975]], "relaxed_in": "r²SCAN+rVV10"}, "bulk_crystal": {"cell": {"a": 7.608, "b": 3.78, "c": 10.37, "beta": 106.36}, "sites": [["Ni", "2e", 0.0446, 0.25, 0.4356], ["Pd", "2e", 0.6089, 0.25, 0.0911], ["Nb", "2e", 0.1997, 0.25, 0.6972], ["Te", "2e", 0.5683, 0.25, 0.8188], ["Te", "2e", 0.7283, 0.25, 0.4962], ["Te", "2e", 0.9733, 0.25, 0.179]], "relaxed_in": "r²SCAN+rVV10", "starting_structure": "a calculated one from the Open Quantum Materials Database"}}, "values": {"exfoliation_energy_meV_per_Å2": 23.0, "exfoliation_energy_meV_per_atom": 80, "layer_band_gap_eV": 0.0, "layer_states_at_fermi_level_per_eV_per_atom": 0.29, "layer_work_function_eV": 4.77, "layer_magnetic_order": "none", "layer_thickness_between_outermost_nuclei_Å": 3.95, "layer_strain_when_freed_percent": {"least": -1.5, "greatest": 0.4}, "layer_spacing_in_the_crystal_Å": 6.88, "shortest_contact_between_layers_Å": 3.87}, "ground_state": {"method": "r²SCAN+rVV10", "program": "dft", "energy_above_hull_meV_per_atom": 0, "magnetic_order": "none"}, "run_times": {"this_property": ["r²SCAN+rVV10 single point, 13 runs (12 atoms): from 12 s (75 k-points, cell with vacuum) to 1.8 min (750 k-points) on 16 vCPUs (Intel Xeon), summing to 9.3 min.", "r²SCAN+rVV10 relaxation in a fixed cell, 5 runs (12 atoms, 75 k-points, cell with vacuum): from 18 s (4 steps) to 31 s (5 steps) on 16 vCPUs (Intel Xeon), summing to 2.0 min.", "r²SCAN+rVV10 single point with band energies (12 atoms, 75 k-points, bands at 118 k-points, cell with vacuum): 29 s on 16 vCPUs (Intel Xeon).", "Together these used 3.1 vCPU-hours."]}}